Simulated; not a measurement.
{"formula": "VNiPt6", "space_group": "P4/mmm", "property": "magnetocrystalline anisotropy and orbital moments", "method": {"name": "r²SCAN with spin–orbit coupling, in the projected form, by second variation, summed by tetrahedra", "program": "dft", "known_error": "On 20 ferromagnetic metals in our tests, given their measured structures and orders, it had the measured easy direction for 16 and the anisotropy constant within a factor of two for 10, but another order can reverse its sign. r²SCAN has no unique form for spins that can tilt. On 60 random magnets with small cells, in the DFT code but with smearing, older PAW data and coarser k-meshes, the spin–orbit part in its multicollinear form, which we trust less, differed from the projected form's by a median of 21%, and had the other sign for 6. In the projected form, second variation came within 10% of self-consistent runs for 56 of the 58 of those that had both."}, "notes": ["In the calculated order, spins are opposed in all of the Ni–Ni pairs at 3.88 Å and in all of the V–V pairs at 3.88 Å. The real crystal's pattern can be another.", "With so heavy an element, second variation can be a third off a self-consistent result.", "The anisotropy is for 0 K, and includes the dipolar energy. We haven't tested the orbital moments against measurements.", "The remaining notes are on the crystal's structure and ground state.", "r²SCAN can give a metal moments that are too large, or that the real one lacks, and can choose the wrong order."], "values": {"anisotropy_constant_MJ_per_m3": 1.85, "anisotropy_energy_meV_per_magnetic_atom": 0.67, "easy_axis": "c", "direction_is_clear_of_the_k_point_error": true, "orbital_moments_μB": {"spins along c": {"V": 0.079, "Ni": 0.077}, "spins along a": {"V": 0.077, "Ni": 0.049}}}, "structure": {"cell": {"a": 3.875, "c": 7.725}, "sites": [["V", "1a", 0, 0, 0], ["Ni", "1b", 0, 0, 0.5], ["Pt", "1c", 0.5, 0.5, 0], ["Pt", "1d", 0.5, 0.5, 0.5], ["Pt", "4i", 0, 0.5, 0.248]], "relaxed_in": "r²SCAN", "starting_structure": "a calculated one from the Alexandria database"}, "ground_state": {"method": "r²SCAN", "program": "dft", "energy_above_hull_meV_per_atom": 0, "magnetic_order": "antiferromagnetic"}, "notes_on_the_results": {"notes": ["Spin–orbit coupling is added to the collinear state by second variation. In r²SCAN the spin moments within atomic spheres are V ±1.25, Ni ±1.07 μB. The magnetic atoms are taken to be those of V and Ni.", "The easy axis is c. Spins at right angles to it, along a, cost 0.67 meV per magnetic atom more, so K = 1.85 MJ/m³, to within about 0.08 from the k-points and how they are summed.", "In meV per magnetic atom, the energy along a less that along c is made of +0.67 from spin–orbit coupling in second variation with smearing, +0.00 from removing the smearing and +0.00 from the dipolar fields between the atoms (without a sample's shape). Half the change in each element's spin–orbit energy is V −0.03, Ni −0.13, Pt +0.75. That splits what two elements cause together equally between them, and would add up to the first part if second order were exact.", "Orbital moments are means over a site's atoms, projected on orthogonalised (Löwdin) atomic orbitals, in second variation, and positive where parallel to the atom's spin.", "The dipolar part is summed over the spin density of the run without spin–orbit coupling. It leaves out each atom's field on itself, taking an atom to be all the points that lie nearest to it.", "In its projected form, r²SCAN sees the spin density only along the direction that is being tested, so a tilt of the spins away from that direction has no exchange field.", "The finest k-mesh has 1,960 points. The directions' energies are summed on it by tetrahedra, which have no smearing but converge more slowly with the k-mesh. The density, the spin and orbital moments and the elements' shares have a Gaussian smearing of 0.1 eV. The PAW data and the cutoff, of 627 eV, are the defaults of the DFT code."]}, "run_times": {"this_property": ["r²SCAN single point (16 atoms, 245 k-points, spin-polarised): 72 s on 8 vCPUs (Intel Xeon).", "NumPy and SciPy, dipolar sum over the spin density: 15 s on 8 vCPUs (Intel Xeon).", "r²SCAN single point with force-theorem magnetic anisotropy, continued from the converged state (16 atoms, 245 k-points, 1,960-point k-mesh for the non-self-consistent bands, spin-polarised): 13 min on 8 vCPUs (Intel Xeon).", "Together these used 2.0 vCPU-hours."]}}